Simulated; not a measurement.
{"formula": "Cu2HgO4", "space_group": "I4_1/a", "property": "point defect", "of": {"defect": "Hg vacancy"}, "method": {"name": "r²SCAN supercell at one k-point, searched from several starting structures in PBEsol, corrected for its size, and set against HSE06's band edges", "program": "VASP 6.6.1, with our DFT code for the band edges and the permittivity, our DFT code for the search for higher spins, and pydefect 0.10.1 for the correction"}, "notes": ["Charges from +2 to −2 were calculated, in a supercell of 84 atoms whose images lie 10.2 Å apart. There, at one mean-value k-point, away from Γ, VASP relaxed 35 defect structures with PBEsol, and then, with r²SCAN, the best at each charge that the defect held. A relaxation stops, often at its first step in the second functional, once it is predicted to gain under 4 meV more in the first or 8 meV in the second, and that gain is counted. One that runs out of steps may have up to 50 meV left. The size correction (after Kumagai and Oba) uses a static permittivity of 14.0 to 18.8 by axis, from our DFT code's perturbation theory with r²SCAN. That functional gives this crystal a direct gap of only 0.51 eV, so the permittivity is a rough one, from a coarse k-mesh that avoids the points of high symmetry.", "At a charge of 0 or above, the vacancy's holes can bond the anions around it in many ways. So further starting structures brought those anions together, or moved one towards the empty site. The most promising new structures, if any, were also relaxed in r²SCAN, and count where it finds them clearly lower. A still lower one isn't ruled out.", "Only the nearest neighbours are listed, so longer bonds may be left out."], "caution": "Some of these results are doubtful; see the notes after them.", "values": {"host_band_gap_eV": 1.61, "stable_charges": null, "transition_levels": [{"charges": "+2/0", "above_valence_band_eV": null, "below_conduction_band_eV": null}, {"charges": "0/-2", "above_valence_band_eV": null, "below_conduction_band_eV": null}], "formation_energy_with_fermi_level_at_valence_band_top_eV": {"+2": null, "0": 3.62, "-2": 5.17}, "formation_energy_with_fermi_level_in_mid_gap_eV": null, "growth_for_these_energies": {"chemical_potentials_from_elements_at_0_K_eV": {"Hg": -0.78}, "in_equilibrium_with": ["solid Cu₃O₄ (structure by analogy)", "solid HgO from the Materials Project"]}}, "structure": {"origin_choice": 2, "cell": {"a": 5.762, "c": 9.348}, "sites": [["Cu", "8c", 0, 0, 0], ["Hg", "4b", 0, 0.25, 0.625], ["O", "16f", 0.1367, 0.0211, 0.824]], "relaxed_in": "r²SCAN", "starting_structure": "a calculated one, made by putting other elements into a structure from the Materials Project or the Crystallography Open Database and relaxing it with the learned potential PET-OMat"}, "ground_state": {"method": "r²SCAN", "program": "our DFT code", "energy_above_hull_meV_per_atom": 0, "magnetic_order": "none"}, "notes_on_the_results": {"notes": ["Aligned by the mean electrostatic potential, HSE06's valence-band top lies 0.87 eV below r²SCAN's, and its conduction-band bottom 0.34 eV above r²SCAN's, whose gap is 0.39 eV with the supercell's settings. These values leave out spin–orbit coupling, which narrows the ground state's gap by 0.02 eV. Unless it is said below, a deep level stays put while those edges move, so its depth changes by that edge's shift.", "At a charge of −2, its 8 nearest O (at first 2.41 to 2.52 Å away) move about 0.1 Å outwards. At a charge of 0, one O atom nearby moves 1.1 Å towards the site, and then has 1 O at 1.41 Å, while one other O atom moves 0.7 Å towards the site. At a charge of +2, one O atom nearby moves 1.1 Å towards the site, and then has 1 O at 1.39 Å, while 2 other O atoms move 0.6 to 0.7 Å, and 4 atoms have between them formed 2 O–O bonds of 1.39 to 1.43 Å.", "By these energies the crystal can't form from O₂ at 1000 K and 1 bar (−1.10 eV for O), so the growth that needs the least of that gas is taken, whether or not it is the best.", "Where a closed shell's last filled and first empty orbitals lay close in energy and were at least partly localised, our DFT code relaxed it in r²SCAN both without spin and as a triplet. For the charge of +2, where they lay 0.20 eV apart, the triplet lies 0.99 eV higher than the closed shell once the spread carriers have moved with the band edges (0.11 eV higher before). So the spin at +2 is unsure in r²SCAN. No state with opposed spins and no net moment was sought.", "This method gives each carrier all of its band edge's move from r²SCAN to HSE06, or none of it, though a carrier may really take a part. Carriers in a wide orbital are given all of it, which raises the calculated state by 0.9 eV at a charge of +1 and 0.9 eV at −1, and may be too much. So the energy at a charge of +1 or −1 turns on that, and isn't settled. That leaves the list of stable charges, the formation energy in mid-gap and the levels (+2/0) and (0/−2) unsettled.", "With the Fermi level at the valence-band top, Cu on Hg's site and a distant vacancy of Cu together seem to cost less, so there this vacancy may turn into such a pair.", "Separate calculations, on this crystal or similar ones, suggest that, at a charge of +2 or +1, the vacancy may have a lower structure than this search found, in which an atom of another element has left its own site for the empty one. So the values that this is estimated to change most aren't given, and others may be off by some tenths of an eV. The other values and notes are for the structures that were found, which may persist behind a barrier that wasn't calculated.", "The remaining notes are on the crystal's structure and ground state.", "Learned potentials relaxed some other structures of this formula and put them higher, and DFT didn't calculate them, so one may still be lower.", "In r²SCAN, a gap as narrow as this crystal's is often half the real one, or less."], "on_the_method": {"known_error": "This sort of defect wasn't checked systematically, but donors' levels deeper than 0.1 eV were 0.4 eV from measured ones on average, and anion vacancies' 0.6 eV; formation energies were 0.5 eV off for Schottky and Frenkel pairs, nearly all in halides, and a like calculation of neutral oxygen vacancies was 0.8 eV off."}}, "run_times": {"this_property": ["Our DFT code, r²SCAN single point (14 atoms, 4×4×4 k-mesh): 6 s on 4 vCPUs (Intel Xeon).", "Our DFT code, HSE06 single point with band energies (14 atoms, 5×5×5 k-mesh, bands at 1 k-point): 1.8 min on 16 vCPUs (Intel Xeon).", "Our DFT code, r²SCAN single point with band energies (14 atoms, 5×5×5 k-mesh, bands at 4 k-points): 6 s on 4 vCPUs (Intel Xeon).", "Our DFT code, r²SCAN DFPT permittivity and Born charges with their ground state (14 atoms, 4×4×4 k-mesh): 4.7 min on 16 vCPUs (Intel Xeon).", "Our DFT code, r²SCAN DFPT Γ-point phonons with their ground state (14 atoms, 4×4×4 k-mesh): 16 min on 16 vCPUs (Intel Xeon).", "pydefect, finite-size charge corrections, 32 runs: 2 to 3 s each on 4 vCPUs, summing to 74 s.", "Our DFT code, r²SCAN relaxation of a supercell's atoms, to compare its spins, 2 runs (83 atoms, 1 k-point): 3.4 min (3 steps) and 9.5 min (spin-polarised, 4 steps) on 4 vCPUs (Intel Xeon).", "Its runs, timed or not, include those on the perfect crystal, and any on an element, but not those behind its hull of competing phases."]}}